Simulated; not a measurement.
{"formula": "Bi5Al2O12", "space_group": "C2/m", "property": "relaxed structure and formation energy", "method": {"name": "r²SCAN", "program": "dft", "known_error": "On oxides and halides in our tests, it missed measured formation enthalpies by 0.07 eV per atom and volumes by 1% on average. Its competing phases and elements may have used any of our builds. Put on one zero, their energies agreed within 0.13 meV per atom in nine of ten, but about one magnetic run in fifty ended in another state."}, "notes": ["A learned potential took the relaxation's first steps, and DFT finished it. No distortion of lower symmetry was looked for, except any that an order of spins or orbitals brings, so the crystal may be unstable against one.", "The values with spin–orbit coupling rest on a further run, with no atom moved and the spins started along c. All the others leave it out. In our tests on four compounds of Pb, formation energies lay 0.12 eV per atom below measured enthalpies on average without the coupling, and 0.03 below with it.", "The hull is built from a list of measured and predicted phases of these elements, in the same method. Most of those were relaxed by a learned potential and then loosely by DFT, which in a few left the potential's cell as it was.", "Without spin–orbit coupling, which lowers free atoms of Tl, Pb, Bi and Po, the cohesive energy is too high.", "The states at the Fermi level are averaged over about 0.1 eV.", "A label such as Bi1 counts that element's sites, in the structure's order.", "The formation energy is relative to rhombohedral Bi, fcc Al and O₂ molecules.", "Our list of phases has no other structure of this formula, so none was compared.", "Without a U, r²SCAN can turn an insulating oxide or halide with moments into a metal.", "r²SCAN can give a metal moments that are too large, or that the real one lacks, and can choose the wrong order."], "caution": "Some of these results are doubtful; see the notes after them.", "structure": {"cell": {"a": 12.463, "b": 5.971, "c": 7.015, "beta": 106.53}, "sites": [["Bi", "2a", 0, 0, 0], ["Bi", "4i", 0.3134, 0, 0.6581], ["Bi", "4i", 0.3224, 0, 0.152], ["Al", "4h", 0, 0.2347, 0.5], ["O", "4i", 0.0016, 0, 0.6838], ["O", "4i", 0.4999, 0, 0.679], ["O", "8j", 0.1298, 0.2386, 0.0667], ["O", "8j", 0.158, 0.2667, 0.5791]], "relaxed_in": "r²SCAN", "before_relaxation": {"source": "a calculated one from the Alexandria database", "space_group": "C2/m", "cell": {"a": 12.556, "b": 6.032, "c": 7.127, "beta": 106.66}, "sites": [["Bi", "2a", 0, 0, 0], ["Bi", "4i", 0.3127, 0, 0.6578], ["Bi", "4i", 0.3196, 0, 0.1527], ["Al", "4h", 0, 0.2368, 0.5], ["O", "4i", 0.0006, 0, 0.6815], ["O", "4i", 0.4995, 0, 0.6772], ["O", "8j", 0.1341, 0.2383, 0.0672], ["O", "8j", 0.1587, 0.2659, 0.5811]]}}, "values": {"formation_energy_eV_per_atom": -1.669, "energy_above_hull_meV_per_atom": 76, "cohesive_energy_eV_per_atom": 4.44, "band_gap_eV": 0.0, "states_at_fermi_level_per_eV_per_atom": 0.3, "unenhanced_sommerfeld_coefficient_mJ_per_K2_per_mol_of_atoms": 0.72, "density_g_per_cm3": 8.57, "volume_Å3_per_atom": 13.17, "magnetic_order": "ferromagnetic", "kind_of_order_is_decided_in_this_method": false, "net_moment_μB_per_formula_unit": 0.99, "formation_energy_with_spin_orbit_eV_per_atom": -1.539, "band_gap_with_spin_orbit_eV": 0.0, "states_at_fermi_level_with_spin_orbit_per_eV_per_atom": 0.31, "dimensions_of_bonding": 3, "is_polar": false, "nearest_neighbours_Å": {"Al–O": 1.9, "Bi–O": 2.11}, "neighbours": {"Bi1": "6 O (4 at 2.11 and 2 at 2.22 Å) [BiO₆ octahedron, angles 85 to 95°]", "Bi2": "7 O at 2.27 to 2.45 Å", "Bi3": "7 O (5 at 2.19 to 2.38 and 2 at 2.71 Å)", "Al": "6 O (4 at 1.90 and 2 at 2.02 Å) [AlO₆ octahedron, angles 77 to 99°]", "O1": "2 Al at 1.90 Å (95° apart) and 1 Bi at 2.22 Å", "O2": "2 Al at 2.02 Å and 2 Bi at 2.19 and 2.29 Å", "O3": "4 Bi (1 at 2.11 and 3 at 2.38 to 2.71 Å)", "O4": "1 Al at 1.90 Å and 3 Bi (1 at 2.27, 1 at 2.30 and 1 at 2.45 Å)"}, "shortest_distances_of_other_pairs_Å": {"Al–Al": 2.8, "Bi–Al": 3.21, "Bi–Bi": 3.43}, "lowest_mixture_of_other_formulas": [{"formula": "Bi2Al4O9", "space_group": "Pbam", "share_of_atoms": 0.395, "formation_energy_eV_per_atom": -2.661, "structure_is_from": "the Materials Project"}, {"formula": "BiO2", "space_group": "C2/c", "share_of_atoms": 0.316, "formation_energy_eV_per_atom": -1.1, "structure_is_from": "the Materials Project"}, {"formula": "Bi4O7", "space_group": "P-1", "share_of_atoms": 0.289, "formation_energy_eV_per_atom": -1.197, "structure_is_from": "the Materials Project"}], "energy_above_that_mixture_meV_per_atom": 76}, "notes_on_the_results": {"notes": ["Through its 6 O, Bi1 shares edges with 2 Bi, and corners with 8 Bi (Bi–O–Bi 128 to 130°) and 4 Al. Through its 7 O, Bi2 shares edges with 6 Bi and 2 Al, and corners with 3 Bi and 2 Al. Through its 7 O, Bi3 shares edges with 7 Bi and 2 Al, and corners with 3 Bi. Through its 6 O, Al shares edges with 4 Bi and 2 Al, and corners with 4 Bi.", "The magnetic order is undecided, since the lowest states are too close to rank with confidence.", "By the formula's charges, its Bi has a partly filled s shell, so in the real crystal those ions may split into two valences, and have no moments. In our tests the lowest forms of BaBiO₃, SrBiO₃ and BiO₂ had two Bi sites and no moments."]}, "run_times": {"relaxation_and_ground_state": ["The learned potential PET-MAD, first guess at the structure, which DFT may not use (19 atoms): 16 s on 4 vCPUs (Intel Xeon).", "r²SCAN single point, 11 runs: from 9 s (19 atoms, 75 k-points, light settings) to 47 s (19 atoms, 384 k-points) on 4 vCPUs (Intel Xeon), summing to 4.5 min.", "r²SCAN single point, 2 runs (spin-polarised): 9 s (38 atoms, 45 k-points, light settings) and 33 s (19 atoms, 392 k-points) on 16 vCPUs.", "r²SCAN single point, 2 runs (38 atoms, spin-polarised, light settings): 3 s (50 k-points) and 3 s (48 k-points) on one H100 GPU.", "r²SCAN relaxation, 2 runs (19 atoms): 4 s (392 k-points, 7 steps) and 5 s (162 k-points, spin-polarised, 8 steps) on one H100 GPU.", "r²SCAN relaxation (19 atoms, 180 k-points, 8 steps): 66 s on 4 vCPUs (Intel Xeon Platinum 8488C).", "r²SCAN single point with band energies (19 atoms, 392 k-points, bands at 298 k-points, spin-polarised): 55 s on 16 vCPUs (Intel Xeon).", "r²SCAN single point with band energies (19 atoms, 392 k-points, bands at 56 k-points, spin-polarised): 1.8 min on 4 vCPUs (Intel Xeon 6975P-C).", "r²SCAN single point with density of states (19 atoms, 75 k-points, 600-point k-mesh for the density of states, spin-polarised): 2.0 min on 4 vCPUs (Intel Xeon Platinum 8488C).", "r²SCAN+SOC single point with density of states (19 atoms, 75 k-points, 600-point k-mesh for the density of states): 3.8 min on 16 vCPUs (AMD EPYC).", "Together these used 2.1 vCPU-hours and 16 s of an H100."]}}